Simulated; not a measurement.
{"fragment": "CH2OH", "formula": "CH3O", "face": "Ir(211)", "about": "Part of a network of reactions for the thermal atomic layer deposition of Ir on itself. The slab was cut from the crystal at rev-vdW-DF2's lattice (a = 3.859 Å), and is 8.5 Å thick, with its lowest 50% of atoms held. It has (111) terraces three atoms wide, between (100) steps. In rev-vdW-DF2's tests of this slab with Cl, CO and an adatom, a finer k-mesh than the energies' moved an energy of adsorption by up to 0.008 eV (0.4%), a wider cell (where the site was the same) by 0.009 eV (0.5%), and more held layers by 0.02 eV (1.2%), where the percentages are of those energies' mean size.", "method": "Plane-wave PAW DFT. rev-vdW-DF2 made the structures and vibrations, from starts that learned potentials proposed, and r²SCAN+rVV10, optB88-vdW and RPBE are single points on those structures. optB88-vdW is close kin to rev-vdW-DF2, so their agreement shows little, and RPBE has no dispersion, so it binds large fragments too weakly. A star marks what is adsorbed. Each fragment is alone in its cell on a clean face, where a film that grows is crowded and rough. Energies are electronic, with no zero-point energy unless they say so. The slab is Ir72, with its lowest 36 atoms held, in a cell of 1.09 nm² by 25 Å, with a dipole correction. Its k-mesh is 2×2 shifted for structures and 3×3 shifted for energies, which are extrapolated from a Gaussian smearing of 0.2 eV. Each energy had a search for lower electronic states. rev-vdW-DF2's also tested for a magnet, and the other methods have spin only where it found one. Free molecules and solids were relaxed in rev-vdW-DF2 too, in cells and meshes of their own, and each method has one cutoff for them and the slab. Atoms count as bonded within 1.22 times the sum of their covalent radii plus 0.1 Å, and hollows of different stacking aren't told apart. Wavenumbers are with the slab held still, so by the reduced mass the stretch of a bond to one of its atoms is too low, by up to about half where that atom is much the lighter.", "search": "The learned potential PET-MAD relaxed 40 starts, which were made by docking it at random sites. It then tried 16 changes to the lowest. Another learned potential relaxed 96 more starts. DFT relaxed 4 of the proposed structures.", "known_errors": ["Against 9 binding energies of H, O and small molecules on Ru, Rh and Ir, derived from measurements, the mean absolute error was 0.33 eV (29% of the mean size) in rev-vdW-DF2, 0.49 (43%) in r²SCAN+rVV10, 0.33 (29%) in optB88-vdW and 0.29 (25%) in RPBE. In rev-vdW-DF2, all of them were too strong. RPBE's error is mostly that of NH₃ and two alkanes, which it binds too weakly or not at all. In rev-vdW-DF2, 7 differences between them of over 0.2 eV (0.61 on average) were 25% off, and 100% had the right sign. So rev-vdW-DF2 missed our pass mark (0.2 eV and 25%, with differences under 50% off and 85% right in sign). Trends between faces are barely tested. No measured case had a halogen, a precursor or a large ligand, or was on Mo or a compound.", "A random 75 early fragments were searched again, about three times as hard and from another seed. In rev-vdW-DF2 that found a state over 0.1 eV lower (3% of a mean formation energy) in 6 of them, by at most 0.8 eV. The larger ones among them had had about 50 to 65 starts on PET-MAD, where later ones have 112."], "first_starts_that_became_something_else_on_PET-MAD": {"CHOH* + H*": 2}, "formation_energy_eV": {"reaction": "CH4(g) + H2O(g) → CH2OH* + 1.5 H2(g)", "rev-vdW-DF2": 0.23, "r²SCAN+rVV10": 0.16, "optB88-vdW": 0.24, "RPBE": 1.02, "range": "0.86 eV, 208% of their mean size (0.08 eV without RPBE)", "signs": "agree"}, "in_rev-vdW-DF2": {"bonded": "C to 1 Ir; O to 1 Ir", "bonds_to_the_slab_Å": {"C1–Ir(s)": [2.06], "O4–Ir(s)": [2.22]}, "own_bonds_Å": {"C1–H2": 1.1, "C1–H3": 1.1, "C1–O4": 1.47, "O4–H5": 0.99}, "bader_charge_e": -0.06, "bader_charges_e": {"C1": 0.24, "H2": 0.06, "H3": 0.05, "O4": -0.99, "H5": 0.57}, "work_function_eV": {"clean": 5.53, "with_it": 5.1}, "d_band_centre_of_the_bonded_atoms_when_clean_eV": -1.9, "largest_move_of_a_slab_atom_Å": 0.06, "wavenumbers_cm-1": "71 151 170 327 533 607 658 804 1067 1148 1276 1379 2951 3029 3457", "poses_and_their_eV_above_it_on_the_structures_mesh": [["C to 1 Ir; O to 1 Ir", 0.0], ["C to 1 Ir; O to 1 Ir", 0.08], ["C to 1 Ir", 0.46]], "structure_Å": "C1 0.00 0.00 1.83; H2 -0.33 -0.68 2.63; H3 1.00 0.41 2.02; O4 -0.97 1.11 1.84; H5 -0.50 1.92 1.55; Ir(s) -0.13 -1.03 0.04; Ir(s) -2.22 0.74 0.04"}, "doubts": ["Some of these results are doubtful; see the notes after them."], "notes_on_the_results": {"doubts": ["In DFT 1 of its 4 starts didn't stay whole, and the lowest of those became CHOH* + H*, so this minimum may be a high and short-lived one, whose energy is no guide to how strongly the face binds it."]}, "run_times": ["a search for a fragment's poses with the learned potential PET-MAD (77 atoms): 138 s on 16 vCPUs (AMD EPYC).", "relaxations with a learned potential, and not DFT (77 atoms): 19 s on one shared H100.", "rev-vdW-DF2 relaxation of a slab, 5 runs (72 to 77 atoms): 37 to 453 s each on 16 vCPUs (AMD EPYC, Intel Xeon).", "rev-vdW-DF2 single point on a slab, with a search for lower electronic states, 3 runs (72 to 77 atoms): 23 to 314 s each on 16 vCPUs (AMD EPYC).", "r²SCAN+rVV10 single point on a slab, with a search for lower electronic states, 2 runs (72 to 77 atoms): 120 to 523 s each on 16 vCPUs (AMD EPYC, Intel Xeon).", "optB88-vdW single point on a slab, with a search for lower electronic states, 2 runs (72 to 77 atoms): 48 to 62 s each on 16 vCPUs (AMD EPYC).", "RPBE single point on a slab, with a search for lower electronic states, 2 runs (72 to 77 atoms): 37 to 50 s each on 16 vCPUs (AMD EPYC).", "rev-vdW-DF2 force constants of an adsorbate by finite differences in the DFT code (77 atoms): 1,556 s on 16 vCPUs (Intel Xeon)."]}